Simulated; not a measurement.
{"pair": "Ni–Ge", "atomic_numbers": [28, 32], "series": ["Short-range repulsion between Ni and another atom", "Short-range repulsion between Ge and another atom"], "about": "The energy of two neutral atoms as they're pushed together, over that of the separate atoms in the same method. It sets how an ion scatters and slows in plasma etching, sputtering and implantation. Each value is that of the lowest electronic state found with the nuclei at rest. A real collision can be too fast to stay in that state, and can eject electrons, and in a solid the neighbours change the last few eV.", "method": "All-electron calculations in PySCF, spin-unrestricted, with scalar relativity (spin-free X2C), Gaussian nuclei, density fitting and no spin–orbit coupling. The basis is Dyall's uncontracted all-electron triple-zeta one, to which we added even-tempered diffuse functions, and d and f functions in its gaps. It has no counterpoise correction. Of the functionals, r²SCAN is the main one, and only ωB97M-V has a term for dispersion.", "search": "At each distance r²SCAN searched the spins and the numbers of filled σ, π, δ and φ orbitals, in the like double-zeta basis, with real orbitals and the symmetry C2v. It moved one electron at a time, tried the neighbouring distances' configurations and orbitals, and tried opposite spins on the two atoms. The other methods ranked up to twelve of its configurations within 2 eV of its lowest, in that basis. Its own lowest few and each of theirs were then run in the triple-zeta basis, where each method gives its lowest. They all start from r²SCAN's orbitals, so they can miss a state that it puts higher or lacks, as where Hartree–Fock would part the two spins further, or slide into another of the same symmetry. No solution's stability was tested, so one may be a saddle point, and too high. For each free atom, up to eight within 2 eV were run in every method. A d-block atom was also run from every high-spin filling of its s and d orbitals, and of their hybrids. Under about 100 eV, Hartree–Fock then made a like search of its own for the pair, and gives the lower of its two results. MP2 and CCSD(T) weren't run on that search's states.", "correlated_methods": "CCSD(T) is unrestricted MP2 in the triple-zeta basis, plus the difference between CCSD(T) and MP2 in the double-zeta one, without its highest empty orbitals. For the pair it's the lowest over the configurations that are lowest in r²SCAN, ωB97M-V or MP2. A run with an amplitude over 0.6 has broken down, and isn't counted, for the pair or for an atom. CCSD(T) also needs the same Hartree–Fock determinant in both bases. So under 100 eV it isn't given where a jump in the difference between their MP2 correlation energies suggests otherwise, as at about 0.2% of points. MP2 and CCSD(T) correlate the outer 30 of the 60 electrons, and are given only at distances where a gap still lies between those and the rest. In MP2 tests of four heavy pairs that freeze shallow shells, that raised the repulsion by up to 4% at 20 to 110 eV, and by up to 16% at a few eV.", "formulas": "ZBL, Kr–C and Molière aren't calculations of this pair. They're the general screened Coulomb formulas that simulators of sputtering and implantation use, with the last two on Firsov's screening length, as in SDTrimSP's manual (Mutzke et al., report IPP 2019-02).", "numerical_checks": "A sample of 89 pairs was searched again, about twice as widely. Atoms with open d shells are the hardest to search, and there is one such atom in 39 of those pairs, and two in 14. Of the sample's 1845 distances, the second search was over 0.05 eV lower at 5 (at worst by 0.08 eV, for Mg–La at 2.2 Å, or 4% of its energy of 2.11 eV), and the first at 4 (at worst by 0.12 eV, for Br–Zr at 2 Å, or 7.1% of its energy of -1.67 eV). At 24 test geometries of 12 pairs, a much finer grid, exact integrals on the same density, and dropping fewer nearly dependent functions each moved r²SCAN's repulsion by at most 0.004 eV, and at most 0.7%.", "lab_check": "This sort of pair hasn't been checked against measurements, which we have only for pairs of noble gases. Pairs of noble gases missed our check against 26 curves of 14 pairs, which were fitted to the scattering of fast beams between 1954 and 1974, and mostly come from one review (Leonas, Sov. Phys. Usp. 15, 266 (1973)). At the middles of those curves, from 0.4 to 78 eV, r²SCAN's closest approach is off by a mean 5.4% (the mark was 5%, the signed mean is +3.7% and the worst 13%), CCSD(T)'s by 5.4% and the ZBL formula's by 9.7%. In its changes between pairs, of a mean 0.61 Å, r²SCAN is off by 21% (the mark was a third), with the right sign in 219 of the 222 over 0.1 Å.", "doubts": ["Some of these results are doubtful; see the notes after them."], "free_atoms_in_r²SCAN": {"Ni": {"spin": 2, "highest_filled_level_eV": -4.99}, "Ge": {"spin": 2, "highest_filled_level_eV": -4.69}}, "energies_eV": [{"distance_Å": 0.25, "r²SCAN": 9273.2, "LDA": 9253.3, "PBE0": 9268.5, "ωB97M-V": 9273.4, "Hartree–Fock": 9279.0, "MP2": 9280.3, "CCSD(T)": 9279.0, "ZBL": 9485.9, "Kr–C": 9432.0, "Molière": 9411.0}, {"distance_Å": 0.3, "r²SCAN": 6059.6, "LDA": 6043.4, "PBE0": 6055.5, "ωB97M-V": 6059.8, "Hartree–Fock": 6062.8, "ZBL": 6160.6, "Kr–C": 6176.8, "Molière": 6373.0}, {"distance_Å": 0.35, "r²SCAN": 4100.6, "LDA": 4088.4, "PBE0": 4097.5, "ωB97M-V": 4101.2, "Hartree–Fock": 4103.0, "ZBL": 4175.5, "Kr–C": 4211.7, "Molière": 4517.1}, {"distance_Å": 0.4, "r²SCAN": 2760.2, "LDA": 2751.2, "PBE0": 2757.9, "ωB97M-V": 2760.9, "Hartree–Fock": 2760.0, "ZBL": 2926.1, "Kr–C": 2961.5, "Molière": 3306.5}, {"distance_Å": 0.45, "r²SCAN": 1919.5, "LDA": 1912.3, "PBE0": 1917.7, "ωB97M-V": 1920.0, "Hartree–Fock": 1918.8, "ZBL": 2106.3, "Kr–C": 2134.4, "Molière": 2477.4}, {"distance_Å": 0.5, "r²SCAN": 1380.9, "LDA": 1375.5, "PBE0": 1379.9, "ωB97M-V": 1382.1, "Hartree–Fock": 1380.8, "ZBL": 1549.9, "Kr–C": 1570.0, "Molière": 1888.5}, {"distance_Å": 0.6, "r²SCAN": 771.7, "LDA": 767.2, "PBE0": 771.8, "ωB97M-V": 773.5, "Hartree–Fock": 776.2, "ZBL": 883.7, "Kr–C": 892.5, "Molière": 1138.1}, {"distance_Å": 0.7, "r²SCAN": 451.5, "LDA": 447.8, "PBE0": 451.9, "ωB97M-V": 453.2, "Hartree–Fock": 456.5, "MP2": 452.8, "CCSD(T)": 452.8, "ZBL": 530.9, "Kr–C": 534.2, "Molière": 709.1}, {"distance_Å": 0.8, "r²SCAN": 267.7, "LDA": 264.7, "PBE0": 268.1, "ωB97M-V": 268.8, "Hartree–Fock": 272.0, "MP2": 268.3, "CCSD(T)": 268.4, "ZBL": 331.5, "Kr–C": 332.4, "Molière": 451.9}, {"distance_Å": 0.9, "r²SCAN": 160.6, "LDA": 157.9, "PBE0": 161.5, "ωB97M-V": 162.0, "Hartree–Fock": 165.4, "MP2": 161.1, "CCSD(T)": 161.3, "ZBL": 213.3, "Kr–C": 213.0, "Molière": 292.8}, {"distance_Å": 1.0, "r²SCAN": 94.82, "LDA": 92.54, "PBE0": 95.7, "ωB97M-V": 96.26, "Hartree–Fock": 99.62, "MP2": 94.24, "CCSD(T)": 95.6, "ZBL": 140.7, "Kr–C": 139.6, "Molière": 192.1}, {"distance_Å": 1.1, "r²SCAN": 56.27, "LDA": 54.05, "PBE0": 57.02, "ωB97M-V": 57.43, "Hartree–Fock": 61.58, "MP2": 54.78, "CCSD(T)": 56.74, "ZBL": 94.7, "Kr–C": 93.15, "Molière": 127.4}, {"distance_Å": 1.2, "r²SCAN": 33.19, "LDA": 31.18, "PBE0": 33.99, "ωB97M-V": 34.4, "Hartree–Fock": 39.33, "MP2": 31.6, "CCSD(T)": 33.86, "ZBL": 64.94, "Kr–C": 62.98, "Molière": 85.14}, {"distance_Å": 1.3, "r²SCAN": 19.32, "LDA": 17.12, "PBE0": 20.09, "ωB97M-V": 20.45, "Hartree–Fock": 24.98, "MP2": 17.07, "CCSD(T)": 19.59, "ZBL": 45.28, "Kr–C": 43.03, "Molière": 57.31}, {"distance_Å": 1.4, "r²SCAN": 10.52, "LDA": 8.367, "PBE0": 11.34, "ωB97M-V": 11.58, "Hartree–Fock": 16.13, "MP2": 7.945, "CCSD(T)": 10.75, "ZBL": 32.05, "Kr–C": 29.65, "Molière": 38.81}, {"distance_Å": 1.5, "r²SCAN": 4.986, "LDA": 2.911, "PBE0": 5.809, "ωB97M-V": 6.033, "Hartree–Fock": 10.55, "MP2": 2.113, "CCSD(T)": 5.206, "ZBL": 23.0, "Kr–C": 20.58, "Molière": 26.42}, {"distance_Å": 1.6, "r²SCAN": 1.538, "LDA": -0.469, "PBE0": 2.368, "ωB97M-V": 2.575, "Hartree–Fock": 6.981, "MP2": -1.613, "CCSD(T)": 1.73, "ZBL": 16.72, "Kr–C": 14.36, "Molière": 18.06}, {"distance_Å": 1.8, "r²SCAN": -1.799, "LDA": -3.69, "PBE0": -0.955, "ωB97M-V": -0.755, "Hartree–Fock": 3.202, "MP2": -5.35, "CCSD(T)": -1.666, "ZBL": 9.148, "Kr–C": 7.088, "Molière": 8.538}, {"distance_Å": 2.0, "r²SCAN": -2.768, "LDA": -4.541, "PBE0": -2.045, "ωB97M-V": -1.734, "Hartree–Fock": 0.994, "MP2": -2.148, "CCSD(T)": -2.313, "ZBL": 5.204, "Kr–C": 3.548, "Molière": 4.086}], "closest_approach": {"about": "The turning point of a head-on collision with that energy in the centre-of-mass frame, by interpolating each method's energies.", "values": [{"energy_eV": 1, "distance_Å": {"r²SCAN": 1.622, "LDA": 1.55, "PBE0": 1.659, "ωB97M-V": 1.668, "Hartree–Fock": 1.999, "MP2": 1.525, "CCSD(T)": 1.628, "ZBL": 2.651, "Kr–C": 2.374, "Molière": 2.389}, "formulas'_errors_in_%_of_r²SCAN's_distance": {"ZBL": 63.5, "Kr–C": 46.4, "Molière": 47.4}, "of_the_methods_but_Hartree–Fock": {"spread_in_%_of_r²SCAN's_distance": 8.8, "against_ZBL": "all stop the atoms closer together"}}, {"energy_eV": 3, "distance_Å": {"r²SCAN": 1.551, "LDA": 1.498, "PBE0": 1.577, "ωB97M-V": 1.584, "Hartree–Fock": 1.814, "MP2": 1.482, "CCSD(T)": 1.557, "ZBL": 2.207, "Kr–C": 2.049, "Molière": 2.085}, "formulas'_errors_in_%_of_r²SCAN's_distance": {"ZBL": 42.3, "Kr–C": 32.1, "Molière": 34.4}, "of_the_methods_but_Hartree–Fock": {"spread_in_%_of_r²SCAN's_distance": 6.6, "against_ZBL": "all stop the atoms closer together"}}, {"energy_eV": 10, "distance_Å": {"r²SCAN": 1.408, "LDA": 1.377, "PBE0": 1.42, "ωB97M-V": 1.424, "Hartree–Fock": 1.513, "MP2": 1.373, "CCSD(T)": 1.411, "ZBL": 1.77, "Kr–C": 1.702, "Molière": 1.757}, "formulas'_errors_in_%_of_r²SCAN's_distance": {"ZBL": 25.7, "Kr–C": 20.9, "Molière": 24.9}, "of_the_methods_but_Hartree–Fock": {"spread_in_%_of_r²SCAN's_distance": 3.6, "against_ZBL": "all stop the atoms closer together"}}, {"energy_eV": 30, "distance_Å": {"r²SCAN": 1.219, "LDA": 1.207, "PBE0": 1.224, "ωB97M-V": 1.227, "Hartree–Fock": 1.259, "MP2": 1.209, "CCSD(T)": 1.223, "ZBL": 1.42, "Kr–C": 1.397, "Molière": 1.467}, "formulas'_errors_in_%_of_r²SCAN's_distance": {"ZBL": 16.4, "Kr–C": 14.6, "Molière": 20.3}, "of_the_methods_but_Hartree–Fock": {"spread_in_%_of_r²SCAN's_distance": 1.6, "against_ZBL": "all stop the atoms closer together"}}, {"energy_eV": 100, "distance_Å": {"r²SCAN": 0.99, "LDA": 0.986, "PBE0": 0.992, "ωB97M-V": 0.993, "Hartree–Fock": 0.999, "MP2": 0.989, "CCSD(T)": 0.991, "ZBL": 1.086, "Kr–C": 1.082, "Molière": 1.16}, "formulas'_errors_in_%_of_r²SCAN's_distance": {"ZBL": 9.7, "Kr–C": 9.3, "Molière": 17.2}, "of_the_methods_but_Hartree–Fock": {"spread_in_%_of_r²SCAN's_distance": 0.7, "against_ZBL": "all stop the atoms closer together"}}, {"energy_eV": 300, "distance_Å": {"r²SCAN": 0.778, "LDA": 0.776, "PBE0": 0.778, "ωB97M-V": 0.779, "Hartree–Fock": 0.781, "MP2": 0.779, "CCSD(T)": 0.779, "ZBL": 0.822, "Kr–C": 0.823, "Molière": 0.894}, "formulas'_errors_in_%_of_r²SCAN's_distance": {"ZBL": 5.7, "Kr–C": 5.7, "Molière": 15.0}, "of_the_methods_but_Hartree–Fock": {"spread_in_%_of_r²SCAN's_distance": 0.3, "against_ZBL": "all stop the atoms closer together"}}, {"energy_eV": 1000, "distance_Å": {"r²SCAN": 0.554, "LDA": 0.553, "PBE0": 0.554, "ωB97M-V": 0.554, "Hartree–Fock": 0.554, "ZBL": 0.577, "Kr–C": 0.579, "Molière": 0.627}, "formulas'_errors_in_%_of_r²SCAN's_distance": {"ZBL": 4.2, "Kr–C": 4.5, "Molière": 13.1}, "of_the_methods_but_Hartree–Fock": {"spread_in_%_of_r²SCAN's_distance": 0.2, "against_ZBL": "all stop the atoms closer together"}}, {"energy_eV": 3000, "distance_Å": {"r²SCAN": 0.3892, "LDA": 0.3888, "PBE0": 0.3891, "ωB97M-V": 0.3892, "Hartree–Fock": 0.3892, "ZBL": 0.3964, "Kr–C": 0.3981, "Molière": 0.4165}, "formulas'_errors_in_%_of_r²SCAN's_distance": {"ZBL": 1.8, "Kr–C": 2.3, "Molière": 7.0}, "of_the_methods_but_Hartree–Fock": {"spread_in_%_of_r²SCAN's_distance": 0.1, "against_ZBL": "all stop the atoms closer together"}}]}, "momentum_transfer_cross_section": {"about": "The classical scattering integral of 1 − cos θ over the impact area, at that energy in the centre-of-mass frame, by our own quadrature. A calculated curve counts only where it's positive, so the pair's attraction is left out. The nuclear stopping is the energy that the moving atom loses to one at rest, integrated over the impact area, and so is that area times half its loss in a head-on collision. It's for the elements' mean masses, and leaves out electronic stopping.", "values": [{"energy_eV": 100, "area_Å²": {"r²SCAN": 3.54, "LDA": 3.5, "PBE0": 3.55, "ωB97M-V": 3.56, "MP2": 3.53, "CCSD(T)": 3.55, "ZBL": 4.36, "Kr–C": 4.32, "Molière": 4.89}, "formulas'_errors_in_%_of_r²SCAN's_area": {"ZBL": 23.4, "Kr–C": 22.1, "Molière": 38.3}, "nuclear_stopping": {"Ni on Ge": {"energy_in_the_laboratory_eV": 181, "eV_Å²": {"r²SCAN": 316.0, "ZBL": 390.0}}, "Ge on Ni": {"energy_in_the_laboratory_eV": 224, "eV_Å²": {"r²SCAN": 391.0, "ZBL": 483.0}}}}, {"energy_eV": 300, "area_Å²": {"r²SCAN": 2.27, "LDA": 2.26, "PBE0": 2.27, "ωB97M-V": 2.27, "MP2": 2.28, "CCSD(T)": 2.27, "ZBL": 2.57, "Kr–C": 2.58, "Molière": 3.02}, "formulas'_errors_in_%_of_r²SCAN's_area": {"ZBL": 13.5, "Kr–C": 13.6, "Molière": 33.1}, "nuclear_stopping": {"Ni on Ge": {"energy_in_the_laboratory_eV": 542, "eV_Å²": {"r²SCAN": 608.0, "ZBL": 690.0}}, "Ge on Ni": {"energy_in_the_laboratory_eV": 671, "eV_Å²": {"r²SCAN": 753.0, "ZBL": 854.0}}}}, {"energy_eV": 1000, "area_Å²": {"r²SCAN": 1.22, "LDA": 1.22, "PBE0": 1.22, "ωB97M-V": 1.22, "ZBL": 1.32, "Kr–C": 1.33, "Molière": 1.58}, "formulas'_errors_in_%_of_r²SCAN's_area": {"ZBL": 8.5, "Kr–C": 9.1, "Molière": 29.3}, "nuclear_stopping": {"Ni on Ge": {"energy_in_the_laboratory_eV": 1808, "eV_Å²": {"r²SCAN": 1090.0, "ZBL": 1180.0}}, "Ge on Ni": {"energy_in_the_laboratory_eV": 2237, "eV_Å²": {"r²SCAN": 1350.0, "ZBL": 1460.0}}}}, {"energy_eV": 3000, "area_Å²": {"r²SCAN": 0.616, "LDA": 0.615, "PBE0": 0.616, "ωB97M-V": 0.616, "ZBL": 0.654, "Kr–C": 0.66, "Molière": 0.752}, "formulas'_errors_in_%_of_r²SCAN's_area": {"ZBL": 6.2, "Kr–C": 7.2, "Molière": 22.0}, "nuclear_stopping": {"Ni on Ge": {"energy_in_the_laboratory_eV": 5424, "eV_Å²": {"r²SCAN": 1650.0, "ZBL": 1750.0}}, "Ge on Ni": {"energy_in_the_laboratory_eV": 6712, "eV_Å²": {"r²SCAN": 2040.0, "ZBL": 2170.0}}}}]}, "electronic_states": {"about": "In r²SCAN. The screening is the energy as a share of the bare nuclei's repulsion. The spin is the excess of electrons with one spin over those with the other, or 2S. Where S² is well over S(S + 1), the determinant mixes several spin states, and its spin needn't be the true ground state's. Other methods' spins are given where their lowest configuration's differs. A dipole is positive if the second atom's end is. The next configuration's energy is over the lowest's, and is given only where one that was run lies within 1 eV. It has to differ in its numbers of σ, π, δ or φ electrons, or of doubly filled orbitals.", "values": [{"distance_Å": 0.25, "screening": 0.18, "electrons": "25 σ, 24 π, 11 δ", "spin": 2, "S²": 2.0, "highest_filled_level_eV": -6.12, "dipole_D": -1.13, "starts_tried": 15}, {"distance_Å": 0.3, "screening": 0.141, "electrons": "26 σ, 24 π, 10 δ", "spin": 2, "S²": 2.0, "highest_filled_level_eV": -5.63, "dipole_D": 0.52, "next_configuration_eV": 0.21, "starts_tried": 16}, {"distance_Å": 0.35, "screening": 0.111, "electrons": "27 σ, 24 π, 9 δ", "spin": 2, "S²": 2.01, "highest_filled_level_eV": -3.44, "dipole_D": 0.29, "next_configuration_eV": 0.66, "starts_tried": 21}, {"distance_Å": 0.4, "screening": 0.0856, "electrons": "27 σ, 24 π, 9 δ", "spin": 2, "S²": 2.0, "highest_filled_level_eV": -2.44, "dipole_D": 0.25, "spin_in_other_methods": {"LDA": 0, "ωB97M-V": 0}, "next_configuration_eV": 0.38, "starts_tried": 20}, {"distance_Å": 0.45, "screening": 0.0669, "electrons": "28 σ, 24 π, 8 δ", "spin": 0, "S²": 0.0, "highest_filled_level_eV": -2.83, "dipole_D": 1.23, "next_configuration_eV": 0.13, "starts_tried": 17}, {"distance_Å": 0.5, "screening": 0.0535, "electrons": "27 σ, 25 π, 8 δ", "spin": 2, "S²": 2.01, "highest_filled_level_eV": -2.62, "dipole_D": 2.3, "next_configuration_eV": 0.45, "starts_tried": 18}, {"distance_Å": 0.6, "screening": 0.0359, "electrons": "26 σ, 26 π, 8 δ", "spin": 2, "S²": 2.01, "highest_filled_level_eV": -4.86, "dipole_D": 1.41, "starts_tried": 14}, {"distance_Å": 0.7, "screening": 0.0245, "electrons": "25 σ, 27 π, 8 δ", "spin": 2, "S²": 2.01, "highest_filled_level_eV": -5.63, "dipole_D": 0.35, "spin_in_other_methods": {"MP2": 0}, "next_configuration_eV": 0.78, "starts_tried": 12}, {"distance_Å": 0.8, "screening": 0.0166, "electrons": "25 σ, 27 π, 8 δ", "spin": 2, "S²": 2.01, "highest_filled_level_eV": -5.78, "dipole_D": 0.17, "spin_in_other_methods": {"LDA": 0, "PBE0": 0, "ωB97M-V": 0, "MP2": 0, "CCSD(T)": 0}, "next_configuration_eV": 0.16, "starts_tried": 12}, {"distance_Å": 0.9, "screening": 0.0112, "electrons": "26 σ, 26 π, 8 δ", "spin": 2, "S²": 2.1, "highest_filled_level_eV": -5.08, "dipole_D": 0.19, "next_configuration_eV": 0.2, "starts_tried": 17}, {"distance_Å": 1.0, "screening": 0.00735, "electrons": "26 σ, 26 π, 8 δ", "spin": 2, "S²": 2.28, "highest_filled_level_eV": -5.05, "dipole_D": -0.75, "next_configuration_eV": 0.8, "starts_tried": 17}, {"distance_Å": 1.1, "screening": 0.0048, "electrons": "27 σ, 25 π, 8 δ", "spin": 2, "S²": 2.01, "highest_filled_level_eV": -4.57, "dipole_D": 1.05, "next_configuration_eV": 0.01, "starts_tried": 19}, {"distance_Å": 1.2, "screening": 0.00309, "electrons": "27 σ, 25 π, 8 δ", "spin": 2, "S²": 2.01, "highest_filled_level_eV": -4.28, "dipole_D": 0.68, "spin_in_other_methods": {"Hartree–Fock": 4, "MP2": 0, "CCSD(T)": 0}, "next_configuration_eV": 0.5, "starts_tried": 39}, {"distance_Å": 1.3, "screening": 0.00195, "electrons": "27 σ, 25 π, 8 δ", "spin": 2, "S²": 2.01, "highest_filled_level_eV": -4.1, "dipole_D": 0.25, "spin_in_other_methods": {"LDA": 0, "Hartree–Fock": 4, "MP2": 0, "CCSD(T)": 0}, "next_configuration_eV": 0.05, "starts_tried": 42}, {"distance_Å": 1.4, "screening": 0.00114, "electrons": "28 σ, 24 π, 8 δ", "spin": 0, "S²": 0.0, "highest_filled_level_eV": -4.52, "dipole_D": 0.33, "spin_in_other_methods": {"Hartree–Fock": 4}, "next_configuration_eV": 0.27, "starts_tried": 38}, {"distance_Å": 1.5, "screening": 0.00058, "electrons": "28 σ, 24 π, 8 δ", "spin": 0, "S²": 0.0, "highest_filled_level_eV": -4.64, "dipole_D": 0.02, "spin_in_other_methods": {"Hartree–Fock": 4}, "next_configuration_eV": 0.49, "starts_tried": 32}, {"distance_Å": 1.6, "screening": 0.000191, "electrons": "28 σ, 24 π, 8 δ", "spin": 0, "S²": 0.0, "highest_filled_level_eV": -4.73, "dipole_D": -0.22, "spin_in_other_methods": {"Hartree–Fock": 4}, "next_configuration_eV": 0.64, "starts_tried": 32}, {"distance_Å": 1.8, "screening": -0.000251, "electrons": "28 σ, 24 π, 8 δ", "spin": 0, "S²": 0.0, "highest_filled_level_eV": -4.8, "dipole_D": -0.51, "spin_in_other_methods": {"Hartree–Fock": 4}, "next_configuration_eV": 0.75, "starts_tried": 33}, {"distance_Å": 2.0, "screening": -0.000429, "electrons": "28 σ, 24 π, 8 δ", "spin": 0, "S²": 0.31, "highest_filled_level_eV": -4.63, "dipole_D": -0.69, "spin_in_other_methods": {"MP2": 2}, "next_configuration_eV": 0.49, "starts_tried": 34}]}, "convergence_with_the_basis": [{"distance_Å": 0.4, "r²SCAN_eV": {"double_zeta": 2805.4, "triple_zeta": 2760.2, "quadruple_zeta": 2756.8}, "triple_over_quadruple_in_%": 0.1}, {"distance_Å": 0.8, "r²SCAN_eV": {"double_zeta": 270.3, "triple_zeta": 267.7, "quadruple_zeta": 267.4}, "triple_over_quadruple_in_%": 0.1}, {"distance_Å": 1.2, "r²SCAN_eV": {"double_zeta": 33.46, "triple_zeta": 33.19, "quadruple_zeta": 33.12}, "triple_over_quadruple_in_%": 0.2}, {"distance_Å": 1.5, "r²SCAN_eV": {"double_zeta": 5.084, "triple_zeta": 4.986, "quadruple_zeta": 4.976}, "triple_over_quadruple_in_%": 0.2}], "against_VASP": {"about": "How close VASP's PAW files can come. These are other runs than those above: r²SCAN without spin and with Fermi smearing of 0.3 eV, for the pair and its atoms, so that both codes treat spin and occupations alike. The values are free energies. VASP had its PBE-made files, a cubic box of 11 Å and the stated cutoff. Its error is against PySCF with all electrons, and includes those of its frozen cores, its overlapping spheres, its cutoff and its box, and that of PySCF's basis. The box's reached 3.5% in tests with Cs, at 3 eV. VASP's error is given as a percentage only where the all-electron repulsion is over 3 eV. A null is a run that didn't converge or finish, as VASP's may not where its spheres overlap far.", "values": [{"distance_Å": 0.9, "all_electrons_eV": 160.1, "VASP_eV": {"Ni and Ge at 400 eV": 61.12, "Ni_pv and Ge_d at 400 eV": 121.2, "Ni_sv_GW and Ge_sv_GW at 900 eV": 233.2}, "error_in_%": {"Ni and Ge at 400 eV": -61.8, "Ni_pv and Ge_d at 400 eV": -24.3, "Ni_sv_GW and Ge_sv_GW at 900 eV": 45.6}}, {"distance_Å": 1.0, "all_electrons_eV": 94.62, "VASP_eV": {"Ni and Ge at 400 eV": 37.6, "Ni_pv and Ge_d at 400 eV": 64.39, "Ni_sv_GW and Ge_sv_GW at 900 eV": 122.1}, "error_in_%": {"Ni and Ge at 400 eV": -60.3, "Ni_pv and Ge_d at 400 eV": -31.9, "Ni_sv_GW and Ge_sv_GW at 900 eV": 29.0}}, {"distance_Å": 1.1, "all_electrons_eV": 55.65, "VASP_eV": {"Ni and Ge at 400 eV": 24.33, "Ni_pv and Ge_d at 400 eV": 36.68, "Ni_sv_GW and Ge_sv_GW at 900 eV": 64.82}, "error_in_%": {"Ni and Ge at 400 eV": -56.3, "Ni_pv and Ge_d at 400 eV": -34.1, "Ni_sv_GW and Ge_sv_GW at 900 eV": 16.5}}, {"distance_Å": 1.2, "all_electrons_eV": 32.62, "VASP_eV": {"Ni and Ge at 400 eV": 16.41, "Ni_pv and Ge_d at 400 eV": 22.82, "Ni_sv_GW and Ge_sv_GW at 900 eV": 35.09}, "error_in_%": {"Ni and Ge at 400 eV": -49.7, "Ni_pv and Ge_d at 400 eV": -30.0, "Ni_sv_GW and Ge_sv_GW at 900 eV": 7.6}}, {"distance_Å": 1.3, "all_electrons_eV": 18.62, "VASP_eV": {"Ni and Ge at 400 eV": 10.93, "Ni_pv and Ge_d at 400 eV": 14.68, "Ni_sv_GW and Ge_sv_GW at 900 eV": 19.03}, "error_in_%": {"Ni and Ge at 400 eV": -41.3, "Ni_pv and Ge_d at 400 eV": -21.2, "Ni_sv_GW and Ge_sv_GW at 900 eV": 2.2}}, {"distance_Å": 1.4, "all_electrons_eV": 9.904, "VASP_eV": {"Ni and Ge at 400 eV": 6.622, "Ni_pv and Ge_d at 400 eV": 8.917, "Ni_sv_GW and Ge_sv_GW at 900 eV": 9.906}, "error_in_%": {"Ni and Ge at 400 eV": -33.1, "Ni_pv and Ge_d at 400 eV": -10.0, "Ni_sv_GW and Ge_sv_GW at 900 eV": 0.0}}, {"distance_Å": 1.5, "all_electrons_eV": 4.434, "VASP_eV": {"Ni and Ge at 400 eV": 3.209, "Ni_pv and Ge_d at 400 eV": 4.522, "Ni_sv_GW and Ge_sv_GW at 900 eV": 4.465}, "error_in_%": {"Ni and Ge at 400 eV": -27.6, "Ni_pv and Ge_d at 400 eV": 2.0, "Ni_sv_GW and Ge_sv_GW at 900 eV": 0.7}}, {"distance_Å": 1.6, "all_electrons_eV": 1.012, "VASP_eV": {"Ni and Ge at 400 eV": 0.633, "Ni_pv and Ge_d at 400 eV": 1.276, "Ni_sv_GW and Ge_sv_GW at 900 eV": 1.091}}, {"distance_Å": 1.8, "all_electrons_eV": -2.339, "VASP_eV": {"Ni and Ge at 400 eV": -2.357, "Ni_pv and Ge_d at 400 eV": -2.262, "Ni_sv_GW and Ge_sv_GW at 900 eV": -2.29}}, {"distance_Å": 2.0, "all_electrons_eV": -3.346, "VASP_eV": {"Ni and Ge at 400 eV": -3.345, "Ni_pv and Ge_d at 400 eV": -3.33, "Ni_sv_GW and Ge_sv_GW at 900 eV": -3.329}}, {"distance_Å": 2.2, "all_electrons_eV": -3.371, "VASP_eV": {"Ni and Ge at 400 eV": -3.361, "Ni_pv and Ge_d at 400 eV": -3.363, "Ni_sv_GW and Ge_sv_GW at 900 eV": -3.364}}]}, "notes_on_the_results": {"doubts": ["The free Ni atom was run several times, for different pairs, and ended in determinants within 0.001 eV of each other, which differ in how its open shell is filled. Their highest filled levels run from -5.02 to -4.99 eV, so that level is unsure by 0.6%.", "At 1, 2 Å a coupled-cluster amplitude is over 0.25, so one determinant describes the pair poorly, and MP2 and CCSD(T) are less sure there.", "At 1.3, 1.4, 1.5, 1.6, 1.8 Å MP2 is over 1.5 eV and over 10% from CCSD(T), so its second order isn't enough there."]}, "run_times": ["a free atom's levels in PySCF, in r²SCAN and then Hartree–Fock, to choose its frozen core, 2 runs (1 atoms): 3 to 14 s each on 16 vCPUs (AMD EPYC).", "all-electron runs of a free atom in PySCF: a search of its configurations in r²SCAN, and then LDA, PBE0, ωB97M-V, Hartree–Fock, MP2 and CCSD(T), 2 runs (1 atoms): 18 to 200 s each on 16 vCPUs (AMD EPYC).", "all-electron runs of the pair at each distance in PySCF: a search of its configurations in r²SCAN, and then LDA, PBE0, ωB97M-V, Hartree–Fock, MP2 and CCSD(T) (2 atoms): 2,256 s on 32 vCPUs (AMD EPYC).", "a search of the pair's configurations, in all-electron Hartree–Fock in PySCF (2 atoms): 1,400 s on 16 vCPUs (AMD EPYC).", "all-electron runs of a free atom in PySCF, from each high-spin filling of its s and d orbitals: r²SCAN, LDA, PBE0, ωB97M-V, Hartree–Fock, MP2 and CCSD(T) (1 atoms): 191 s on 16 vCPUs (AMD EPYC).", "a wider search of the pair's configurations, in all-electron r²SCAN in PySCF (2 atoms): 886 s on 32 vCPUs (AMD EPYC).", "all-electron r²SCAN single points without spin in PySCF, of the pair and its atoms (2 atoms): 148 s on 16 vCPUs (Intel Xeon)."]}